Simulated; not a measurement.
{"formula": "TaSBr", "space_group": "F-43m", "property": "orbital make-up of the electronic states", "method": {"name": "r²SCAN, with Löwdin's projections of the states", "program": "our DFT code", "known_error": "In our tests on 61 crystals, our DFT code and VASP agreed within 0.05 eV on a centre and 1 point on a share nine times in ten, but another choice of orbitals often changes a share by 10 to 60% of itself, and typically moves a centre by 0.1 eV, or by 0.3 for an early metal's d and 0.7 for a metal's p."}, "notes": ["Our DFT code projects the states on free atoms' orbitals, made orthogonal by Löwdin's method, and our own script averages over energy, so counts and shares are approximate.", "A shell's centre is the mean energy of the middle 80% of its filled states, over all its element's atoms, and its marks are the means around their 10% and 90% points. Its count includes its share of the bonds, so a formally empty shell has one too.", "Energies are from the valence-band top, and states are counted down to −17 eV. A shell may have gaps between its marks, so its centre is a mean and needn't be a level. Weight in a distant band can pull a mark far out, and the centre too.", "The shares of the highest filled and the lowest empty state are means over any states that are degenerate with them. Those within 0.3 eV can differ, since a flatter band nearby can outweigh that state.", "The rest of the states lies in shells that aren't named, such as most elements' outer s, or in no orbital, as between the atoms. Most metals' empty p shells aren't projected on, so their neighbours' counts and shares take in part of that weight.", "These states are calculated without spin–orbit coupling, which would split Br 4p and Ta 5d.", "The remaining notes are on the crystal's structure and ground state.", "The magnetic orders were compared without spin–orbit coupling, which is strong on Ta, and can change which is lowest.", "r²SCAN can choose the wrong magnetic order, or give one to a crystal that really has none."], "caution": "The crystal's structure or ground state is in some doubt; see the notes after the results.", "values": {"filled_shells": {"Ta 5d": {"electrons_per_atom": 3.9, "centre_eV": -3.32, "lower_mark_eV": null, "upper_mark_eV": -0.4}, "S 3p": {"electrons_per_atom": 4.4, "centre_eV": -4.24, "lower_mark_eV": -6.1, "upper_mark_eV": -2.6}, "Br 4p": {"electrons_per_atom": 5.3, "centre_eV": -4.61, "lower_mark_eV": -6.3, "upper_mark_eV": -3.0}}, "shares_within_0.3_eV_of_the_valence_band_top_percent": {"Ta 5d": 80, "S 3p": 12, "Br 4p": 3, "the rest": 5}, "shares_within_0.3_eV_of_the_conduction_band_bottom_percent": {"Ta 5d": 80, "S 3p": 11, "Br 4p": 3, "the rest": 6}, "shares_of_the_highest_filled_state_percent": {"Ta 5d": 81, "S 3p": 15, "Br 4p": 1, "the rest": 3}, "shares_of_the_lowest_empty_state_percent": {"Ta 5d": 77, "S 3p": 10, "Br 4p": 5, "the rest": 8}, "other_spins_edge_below_the_valence_band_top_eV": 0.52, "other_spins_edge_above_the_conduction_band_bottom_eV": 0.25, "top_and_bottom_have_opposite_spins": true}, "structure": {"cell": {"a": 10.283}, "sites": [["Ta", "16e", 0.0998, 0.0998, 0.0998], ["S", "16e", 0.8701, 0.8701, 0.8701], ["Br", "16e", 0.371, 0.371, 0.371]], "relaxed_in": "r²SCAN", "starting_structure": "a calculated one, made by putting other elements into a structure from the Materials Project or the Crystallography Open Database and relaxing it with the learned potential PET-OMat"}, "ground_state": {"method": "r²SCAN", "program": "our DFT code", "energy_above_hull_meV_per_atom": 32, "magnetic_order": "ferromagnetic", "kind_of_order_is_decided_in_this_method": false}, "notes_on_the_results": {"notes": ["Part of Ta 5d lies far down, among the s bands, which pull its lower mark down to −8.9 eV, so that isn't given as a value.", "The remaining notes are on the crystal's structure and ground state.", "The magnetic order is undecided, since the lowest states are too close to rank with confidence.", "A distortion to a lower symmetry strains the crystal by up to 1.9% and shifts atoms by up to 0.09 Å, which is averaged out in the structure that is given.", "Without a U, the gap in r²SCAN of a compound with moments on an open d shell can be several times too narrow."]}, "run_times": {"this_property": ["Our DFT code, r²SCAN single point with density of states (12 atoms, 5×5×5 k-mesh, 10×10×10 k-mesh for the density of states, spin-polarised): 32 s on 16 vCPUs (AMD EPYC)."]}}